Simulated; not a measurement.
{"formula": "Cs2PbSn2Se4", "space_group": "C2/m", "property": "relaxed structure and formation energy", "method": {"name": "r²SCAN+rVV10", "program": "dft"}, "notes": ["A learned potential took the relaxation's first steps, and DFT finished it. No distortion of lower symmetry was looked for, except any that an order of spins or orbitals brings, so the crystal may be unstable against one.", "The values with spin–orbit coupling rest on a further run, with no atom moved. All the others leave it out. In our tests on four compounds of Pb, formation energies lay 0.12 eV per atom below measured enthalpies on average without the coupling, and 0.03 below with it.", "The hull is built from a list of measured and predicted phases of these elements, in the same method. Most of those were relaxed by a learned potential and then loosely by DFT, which in a few left the potential's cell as it was.", "Without spin–orbit coupling, which lowers free atoms of Tl, Pb, Bi and Po, the cohesive energy is too high.", "A label such as Se1 counts that element's sites, in the structure's order.", "The formation energy is relative to bcc Cs, fcc Pb, grey Sn and trigonal Se.", "Our list of phases has no other structure of this formula, so none was compared."], "caution": "Some of these results are doubtful; see the notes after them.", "values": {"formation_energy_eV_per_atom": -0.882, "energy_above_hull_meV_per_atom": 20, "cohesive_energy_eV_per_atom": 3.37, "band_gap_eV": 0.95, "gap_is_direct": false, "least_direct_gap_eV": 1.07, "density_g_per_cm3": 5.59, "volume_Å3_per_atom": 33.86, "magnetic_order": "none", "formation_energy_with_spin_orbit_eV_per_atom": -0.853, "band_gap_with_spin_orbit_eV": 0.86, "least_direct_gap_with_spin_orbit_eV": 0.98, "dimensions_of_bonding": 3, "is_polar": false, "nearest_neighbours_Å": {"Sn–Se": 2.63, "Pb–Se": 3.06, "Cs–Se": 3.5}, "neighbours": {"Cs": "7 Se at 3.50 to 3.83 Å and 1 Sn at 3.67 Å", "Pb": "6 Se (2 at 3.06 and 4 at 3.12 Å) [PbSe₆ octahedron, angles 85 to 95°]", "Sn": "3 Se (1 at 2.63 and 2 at 2.79 Å) and 2 Sn at 3.24 Å [SnSe₃, with angles of 98 and 101°]", "Se1": "2 Sn at 2.79 Å, 1 Pb at 3.06 Å and 3 Cs (1 at 3.50 and 2 at 3.78 Å)", "Se2": "1 Sn at 2.63 Å, 2 Pb at 3.12 Å and 4 Cs (2 at 3.73 and 2 at 3.83 Å)"}, "shortest_distances_of_other_pairs_Å": {"Cs–Cs": 3.91, "Pb–Sn": 3.98}, "lowest_mixture_of_other_formulas": [{"formula": "Cs3SnSe3", "space_group": "C2/c", "share_of_atoms": 0.518, "formation_energy_eV_per_atom": -1.247, "structure_is_by_analogy": true}, {"formula": "PbSe", "space_group": "Fm-3m", "share_of_atoms": 0.222, "formation_energy_eV_per_atom": -0.669, "structure_is_from": "the Materials Project"}, {"formula": "SnSe", "space_group": "Pnma", "share_of_atoms": 0.222, "formation_energy_eV_per_atom": -0.478, "structure_is_from": "the Materials Project"}, {"formula": "Sn", "share_of_atoms": 0.037}], "energy_above_that_mixture_meV_per_atom": 20}, "structure": {"cell": {"a": 18.054, "b": 4.207, "c": 9.091, "beta": 118.01}, "sites": [["Cs", "4i", 0.1161, 0, 0.5387], ["Pb", "2a", 0, 0, 0], ["Sn", "4i", 0.3026, 0, 0.9497], ["Se", "4i", 0.1883, 0, 0.2425], ["Se", "4i", 0.4558, 0, 0.1998]], "relaxed_in": "r²SCAN+rVV10", "before_relaxation": {"source": "a calculated one from the Alexandria database", "space_group": "C2/m", "cell": {"a": 18.55, "b": 4.297, "c": 9.19, "beta": 117.58}, "sites": [["Cs", "4i", 0.1194, 0, 0.543], ["Pb", "2a", 0, 0, 0], ["Sn", "4i", 0.3079, 0, 0.957], ["Se", "4i", 0.1857, 0, 0.236], ["Se", "4i", 0.4598, 0, 0.2027]]}}, "notes_on_the_results": {"notes": ["Through its 6 Se, Pb shares edges with 2 Pb and 4 Sn. Through its 3 Se, Sn shares edges with 2 Pb, and corners with 2 Sn (Sn–Se–Sn 98°). That count leaves out Cs.", "No moments survive from a start with parallel spins.", "The band gap is indirect, from a point near k = (0.08, 0.1, 0.07) to the zone-boundary point k = (0, 0, 0.5). The least direct gap lies at a point near k = (0.01, 0.11, 0.5). Here k is in the reciprocal axes of the conventional cell.", "Spin–orbit coupling narrows the gap in r²SCAN+rVV10 little, if at all. In our tests on such compounds of Pb, Bi or Po, that gap was typically 20 to 30% narrower than HSE06's, which may itself be too wide."], "on_the_method": {"known_error": "On compounds with a large volume per atom in our tests, it missed measured formation enthalpies by 0.06 eV per atom and volumes by 1.7% on average. Its competing phases and elements may have used any of our builds. Put on one zero, their energies agreed within 0.13 meV per atom in nine of ten, but about one magnetic run in fifty ended in another state."}}, "run_times": {"relaxation_and_ground_state": ["The learned potential PET-MAD, first guess at the structure, which DFT may not use (9 atoms): 16 s on 4 vCPUs (Intel Xeon).", "r²SCAN+rVV10 single point, 3 runs (9 atoms): from 10 s (24 k-points) to 26 s (135 k-points) on 4 vCPUs (Intel Xeon), summing to 56 s.", "r²SCAN+rVV10 relaxation (9 atoms, 36 k-points, 7 steps): 14 s on 16 vCPUs (Intel Xeon).", "r²SCAN+rVV10 single point with band energies, 3 runs (9 atoms, 36 k-points): from 9 s (bands at 63 k-points) to 11 s (bands at 62 k-points) on 16 vCPUs (Intel Xeon), summing to 30 s.", "r²SCAN+rVV10 single point with band energies, 2 runs (9 atoms, 36 k-points, bands at 15 k-points): 13 to 16 s each on 4 vCPUs (Intel Xeon).", "r²SCAN+rVV10+SOC single point with band energies (9 atoms, 24 k-points, bands at 13 k-points): 9 s on 16 vCPUs (AMD EPYC).", "Together these used 21 vCPU-minutes."]}}